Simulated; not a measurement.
{"formula": "BaAu4Sb4", "space_group": "P4_2/n", "property": "Mössbauer parameters", "of": {"nucleus": "121Sb"}, "method": {"name": "r²SCAN+rVV10", "program": "dft", "known_error": "In our tests its isomer shifts missed 16 measured ones by 0.5 mm/s on average, and its quadrupole couplings missed 83 measured ones of various elements, three of them Sb's, by 10% in the median."}, "notes": ["The parameters are for atoms at rest. Velocities are for the γ ray of 37.13 keV. The coupling is eQVzz, for the ground level's tabulated quadrupole moment Q of −543 mb (Stone, IAEA, INDC(NDS)-0833, 2021).", "The isomer shift is against InSb, from the density at the nucleus by a straight line that is fitted to the measured shifts of 16 sites. In our tests that line put InSb itself at +0.47 mm/s, and not at zero. How well it ranks similar crystals hasn't been tested.", "Spin–orbit coupling is left out, which can move the gradients at and beside Au and Sb. In our tests it moved some heavy elements' by next to nothing, and Bi's in Bi₂Se₃ by over half."], "structure": {"origin_choice": 2, "cell": {"a": 9.08, "c": 5.802}, "sites": [["Ba", "2a", 0.25, 0.25, 0.25], ["Au", "8g", 0.0389, 0.6193, 0.146], ["Sb", "8g", 0.0956, 0.6144, 0.6394]], "relaxed_in": "r²SCAN+rVV10", "starting_structure": "a calculated one from the Alexandria database"}, "values": {"sites": {"Sb": {"isomer_shift_mm_per_s": -1.87, "quadrupole_coupling_mm_per_s": 12.33, "Vzz_1e21_V_per_m2": -28.1, "asymmetry": 0.58, "Vzz_axis": "at right angles to c"}}}, "ground_state": {"method": "r²SCAN+rVV10", "program": "dft", "energy_above_hull_meV_per_atom": 108, "magnetic_order": "none"}, "notes_on_the_results": {"notes": ["By Löwdin's projections, Sb's valence shell holds 1.78 s and 3.50 p electrons, of which the p orbital along the axis of Vzz holds 1.34 electrons, and the two across it 1.08 each on average. These counts move charge from anions to cations, so they compare only between sites with like neighbours, and to about 0.03 electron. In our tests such counts followed large changes of a gradient, but not always those of about 10%. In a few test crystals an s electron was worth about −19 mm/s of shift, and a p electron +1."]}, "run_times": {"this_property": ["r²SCAN+rVV10 single point with electric field gradients, 2 runs (18 atoms): 23 s (180 k-points) and 48 s (400 k-points) on 16 vCPUs (Intel Xeon).", "r²SCAN+rVV10 single point (18 atoms, 180 k-points): 37 s on 16 vCPUs (Intel Xeon).", "Together these used 29 vCPU-minutes."]}}